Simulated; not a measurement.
{"formula": "C", "space_group": "Fd-3m", "property": "the optical frequencies, with the atoms that move in each", "method": {"name": "lattice dynamics at Γ, starting from the crystal as relaxed in RPBE", "program": "our DFT code", "run_in": "RPBE", "as_run": ["Our DFT code calculated the vibrations at Γ by perturbation theory in RPBE, for the relaxed crystal."], "in_general": "The harmonic frequencies at the zone centre of the primitive cell are calculated in the ground state's own method and magnetic order, for a metal or an insulator. They leave out the longitudinal shift, anharmonicity and the rest of the zone, so they can't show that a crystal is stable. Against 15 or more crystals' measurements, r²SCAN's and HSE06's highest frequency was typically 2 or 3% off, more if soft. Our DFT code gives the force constants, or VASP the forces on displaced atoms, from which our own scripts take them. The scripts impose the crystal's symmetry and the acoustic sum rule, and find the modes."}, "notes": ["Our DFT code calculated the vibrations at Γ by perturbation theory in RPBE, for the relaxed crystal."], "values": {"lowest_optical_vibration_at_Γ_in_cm⁻¹": 1278, "highest_vibration_at_Γ_without_the_longitudinal_shift_in_cm⁻¹": 1278}, "structure": {"origin_choice": 2, "cell": {"a": 3.589}, "sites": [["C", "8a", 0.125, 0.125, 0.125]], "relaxed_in": "RPBE", "starting_structure": "a measured one from the Crystallography Open Database"}, "notes_on_the_results": {"notes": ["Optical vibrations at Γ in cm⁻¹: 1278 (×3).", "The root mean square of all the frequencies at Γ, with the three acoustic ones as zero, is 904 cm⁻¹."]}, "run_times": {"this_calculation": ["Our DFT code, RPBE DFPT Γ-point phonons with their ground state (2 atoms, 9×9×9 k-mesh): 1 s on 4 vCPUs (Intel Xeon)."]}}